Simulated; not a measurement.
{"formula": "SrCuMg(PO4)2", "space_group": "P-1", "property": "relaxed structure and formation energy", "method": {"name": "r²SCAN", "program": "dft", "known_error": "On oxides and halides in our tests, it missed measured formation enthalpies by 0.07 eV per atom and volumes by 1% on average. Its competing phases and elements may have used any of our builds. Put on one zero, their energies agreed within 0.13 meV per atom in nine of ten, but about one magnetic run in fifty ended in another state."}, "notes": ["A learned potential took the relaxation's first steps, and DFT finished it. No distortion of lower symmetry was looked for, except any that an order of spins or orbitals brings, so the crystal may be unstable against one.", "The hull is built from a list of measured and predicted phases of these elements, in the same method. Most of those were relaxed by a learned potential and then loosely by DFT, which in a few left the potential's cell as it was.", "In our tests the cohesive energies of 22 transition metals missed by 0.4 eV per atom on average, and a compound carries its elements' errors in proportion.", "A label such as P1 counts that element's sites, in the structure's order.", "Our list of phases has no other structure of this formula, so none was compared.", "The relaxed crystal is itself among the listed phases, one from the Materials Project.", "r²SCAN can choose the wrong magnetic order, or give one to a crystal that really has none."], "caution": "Some of these results are doubtful; see the notes after them.", "structure": {"cell": {"a": 5.608, "b": 6.594, "c": 9.093, "alpha": 109.23, "beta": 101.69, "gamma": 99.38}, "sites": [["Sr", "2i", 0.2348, 0.2005, 0.4383], ["Cu", "2i", 0.1424, 0.8545, 0.0461], ["Mg", "2i", 0.4992, 0.4186, 0.15], ["P", "2i", 0.1097, 0.5732, 0.2559], ["P", "2i", 0.3429, 0.0275, 0.7991], ["O", "2i", 0.1181, 0.4029, 0.0919], ["O", "2i", 0.1224, 0.9347, 0.8562], ["O", "2i", 0.1388, 0.4806, 0.7022], ["O", "2i", 0.153, 0.8046, 0.2482], ["O", "2i", 0.2476, 0.9874, 0.6212], ["O", "2i", 0.3417, 0.5558, 0.3725], ["O", "2i", 0.4496, 0.1024, 0.1748], ["O", "2i", 0.4603, 0.2766, 0.9058]], "relaxed_in": "r²SCAN", "before_relaxation": {"source": "a calculated one from the Materials Project", "space_group": "P-1", "cell": {"a": 5.653, "b": 6.752, "c": 9.23, "alpha": 109.19, "beta": 102.23, "gamma": 99.41}, "sites": [["Sr", "2i", 0.2397, 0.1959, 0.4403], ["Cu", "2i", 0.1434, 0.8499, 0.0468], ["Mg", "2i", 0.4896, 0.402, 0.148], ["P", "2i", 0.1036, 0.5724, 0.2576], ["P", "2i", 0.3418, 0.0274, 0.8011], ["O", "2i", 0.1184, 0.4055, 0.0958], ["O", "2i", 0.1231, 0.9293, 0.8557], ["O", "2i", 0.1512, 0.4778, 0.7087], ["O", "2i", 0.1573, 0.8007, 0.2504], ["O", "2i", 0.2398, 0.9933, 0.6254], ["O", "2i", 0.3271, 0.5539, 0.3802], ["O", "2i", 0.4479, 0.1015, 0.1805], ["O", "2i", 0.4629, 0.2695, 0.9117]]}}, "values": {"formation_energy_eV_per_atom": -2.568, "energy_above_hull_meV_per_atom": 11, "cohesive_energy_eV_per_atom": 5.41, "band_gap_eV": 1.7, "gap_is_direct": true, "least_direct_gap_eV": 1.7, "density_g_per_cm3": 4.03, "volume_Å3_per_atom": 11.58, "magnetic_order": "antiferromagnetic", "kind_of_order_is_decided_in_this_method": true, "net_moment_μB_per_formula_unit": 0.0, "dimensions_of_bonding": 3, "is_polar": false, "nearest_neighbours_Å": {"P–O": 1.51, "Cu–O": 1.91, "Mg–O": 2.05, "Sr–O": 2.5}, "neighbours": {"Sr": "8 O at 2.50 to 2.83 Å [1 more O at 3.41 Å]", "Cu": "6 O (4 at 1.91 to 2.00 and 2 at 2.31 to 2.53 Å)", "Mg": "6 O at 2.05 to 2.34 Å [MgO₆ octahedron, uneven bonds, angles 65 to 116°]", "P1 and P2": "4 O at 1.51 to 1.58 Å", "O1": "1 P at 1.56 Å, 1 Cu at 1.91 Å and 1 Mg at 2.07 Å", "O2": "1 P at 1.55 Å, 2 Cu at 1.95 and 2.31 Å and 1 Sr at 2.77 Å", "O3": "1 P at 1.53 Å, 1 Mg at 2.06 Å and 1 Sr at 2.72 Å", "O4": "1 P at 1.53 Å, 1 Cu at 1.96 Å (P–O–Cu 123°) and 1 Sr at 2.52 Å", "O5": "1 P at 1.51 Å and 2 Sr at 2.50 and 2.65 Å", "O6": "1 P at 1.55 Å, 1 Mg at 2.34 Å and 2 Sr at 2.54 and 2.61 Å", "O7": "1 P at 1.58 Å, 1 Cu at 2.00 Å, 1 Mg at 2.15 Å and 1 Sr at 2.83 Å", "O8": "1 P at 1.55 Å, 2 Mg at 2.05 and 2.22 Å and 1 Cu at 2.53 Å"}, "shortest_distances_of_other_pairs_Å": {"Cu–P": 2.8, "Cu–Cu": 2.91, "Mg–Mg": 3.24, "Cu–Mg": 3.31, "Sr–Cu": 3.42, "Sr–Mg": 3.59}, "lowest_mixture_of_other_formulas": [{"formula": "SrMg3(P2O7)2", "space_group": "P2_1/c", "share_of_atoms": 0.564, "formation_energy_eV_per_atom": -2.845, "structure_is_by_analogy": true}, {"formula": "Sr2Cu(PO4)2", "space_group": "C2/m", "share_of_atoms": 0.333, "formation_energy_eV_per_atom": -2.686, "structure_is_from": "the Materials Project"}, {"formula": "CuO", "space_group": "C2/c", "share_of_atoms": 0.103, "formation_energy_eV_per_atom": -0.771, "structure_is_from": "the Materials Project"}], "energy_above_that_mixture_meV_per_atom": 11}, "notes_on_the_results": {"notes": ["Through its 8 O, Sr shares a face with 1 Cu, edges with 2 Sr, 2 Mg and 1 P, and corners with 1 Cu and 6 P. Through its 6 O, Cu shares a face with 1 Sr, edges with 1 Cu and 1 P, and corners with 1 Sr, 4 Mg and 4 P. Through its 6 O, Mg shares edges with 2 Sr, 1 Mg and 1 P, and corners with 4 Cu and 4 P. Through its 4 O, P1 shares an edge with 1 Mg, and corners with 4 Sr, 2 Cu and 1 Mg. Through its 4 O, P2 shares edges with 1 Sr and 1 Cu, and corners with 2 Sr, 2 Cu and 3 Mg.", "The formation energy is relative to fcc Sr (ferromagnetic in r²SCAN, unlike the real metal; the moments lower that metal by about 8 meV per Sr atom), fcc Cu, hcp Mg, black P (measured enthalpies usually start from red P or else from white P, which lies higher) and O₂ molecules.", "The band gap is direct, at the zone-boundary point k = (0, 0.5, 0). The valence bands are as high at the zone-boundary point k = (0, 0.5, −0.5), to within 0.01 eV. Here k is in the reciprocal axes of the conventional cell.", "Without a U, the gap in r²SCAN of a compound with moments on an open d shell can be several times too narrow."]}, "run_times": {"relaxation_and_ground_state": ["The learned potential PET-MAD, first guess at the structure, which DFT may not use (26 atoms): 13 s on 4 vCPUs (AMD EPYC).", "r²SCAN single point, 24 runs (spin-polarised): from 9 s (26 atoms, 36 k-points, light settings) to 55 s (26 atoms, 140 k-points) on 16 vCPUs, summing to 7.1 min.", "r²SCAN single point (26 atoms, 36 k-points, light settings): 14 s on 4 vCPUs (AMD EPYC).", "r²SCAN relaxation (26 atoms, 36 k-points, spin-polarised, 6 steps): 27 s on 16 vCPUs (AMD EPYC).", "r²SCAN single point with band energies, 2 runs (26 atoms, 140 k-points, spin-polarised): 67 s (bands at 24 k-points) and 98 s (bands at 140 k-points) on 16 vCPUs (AMD EPYC).", "Together these used 2.8 vCPU-hours."]}}